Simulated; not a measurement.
{"formula": "C11H9CuN2O6P", "space_group": "P-1", "property": "magnetic ground state among collinear orders", "method": {"name": "r²SCAN+rVV10", "program": "dft", "known_error": "On insulators without a U in our tests, it told rightly whether a magnet has a net moment or is an antiferromagnet in 124 of 135, missed measured ordered moments by 0.4 μB on average, and gave an order to 9 of 22 that really have none. Its competing phases and elements may have used one too. Put on one zero, their energies agreed within 0.13 meV per atom in nine of ten, but about one magnetic run in fifty ended in another state."}, "notes": ["The moments are spins alone, and a site's is that within a sphere whose radius is about 0.4 of its atom's shortest bond.", "A label such as N1 counts that element's sites, in the structure's order.", "r²SCAN binds monovalent Cu in oxides too weakly against divalent Cu and the metal, by about 0.1 eV for each Cu atom in our test against measurement. So it makes Cu₂O unstable against CuO and Cu, though the real one is stable.", "Without a U, the gap in r²SCAN+rVV10 of a compound with moments on an open d shell can be several times too narrow."], "caution": "Some of these results are doubtful; see the notes after them.", "structure": {"cell": {"a": 8.157, "b": 8.626, "c": 9.327, "alpha": 102.76, "beta": 104.67, "gamma": 105.66}, "sites": [["N", "2i", 0.061, 0.4647, 0.2823], ["N", "2i", 0.2717, 0.3644, 0.4666], ["H", "2i", 0.002, 0.8981, 0.3667], ["H", "2i", 0.1154, 0.5989, 0.9388], ["H", "2i", 0.159, 0.3158, 0.8942], ["H", "2i", 0.2552, 0.0305, 0.8768], ["H", "2i", 0.3725, 0.1729, 0.4858], ["H", "2i", 0.3668, 0.7296, 0.7457], ["H", "2i", 0.452, 0.932, 0.2147], ["H", "2i", 0.437, 0.6804, 0.234], ["H", "2i", 0.4442, 0.393, 0.1052], ["Cu", "2i", 0.1072, 0.2481, 0.2497], ["C", "2i", 0.0178, 0.7751, 0.3434], ["C", "2i", 0.0477, 0.4991, 0.8284], ["C", "2i", 0.0729, 0.344, 0.802], ["C", "2i", 0.1332, 0.7385, 0.4588], ["C", "2i", 0.1527, 0.5797, 0.4253], ["C", "2i", 0.2362, 0.8794, 0.6098], ["C", "2i", 0.2678, 0.5193, 0.533], ["C", "2i", 0.3742, 0.2955, 0.5484], ["C", "2i", 0.3687, 0.6071, 0.6888], ["C", "2i", 0.48, 0.3785, 0.7037], ["C", "2i", 0.4761, 0.5361, 0.7741], ["P", "2i", 0.2119, 0.9633, 0.0768], ["O", "2i", 0.0345, 0.8311, 0.9676], ["O", "2i", 0.1488, 0.912, 0.6998], ["O", "2i", 0.2074, 0.0703, 0.2273], ["O", "2i", 0.2975, 0.0868, 0.9924], ["O", "2i", 0.3408, 0.8619, 0.1208], ["O", "2i", 0.3974, 0.9556, 0.6298]], "relaxed_in": "r²SCAN+rVV10", "starting_structure": "a measured one from the Crystallography Open Database"}, "values": {"magnetic_order": "ferromagnetic", "kind_of_order_is_decided_in_this_method": false, "net_moment_μB_per_formula_unit": 1.0, "magnetisation_T": 0.04, "site_moments_μB": {"N1": 0.06, "N2": 0.06, "Cu": 0.68, "O1": 0.05, "O3": 0.06}, "list_of_orders": [{"order": "spins opposed in none of the Cu–Cu pairs at 5.11 Å, all at 6.53 Å, none at 6.56 Å and all at 7.22 Å", "energy_meV_per_magnetic_atom": -0.1}, {"order": "spins opposed in none of the Cu–Cu pairs at 5.11 Å, all at 6.53 Å, all at 6.56 Å and all at 7.22 Å", "energy_meV_per_magnetic_atom": -0.1}, {"order": "spins opposed in none of the Cu–Cu pairs at 5.11 Å, all at 6.53 Å, none at 6.56 Å and none at 7.22 Å", "energy_meV_per_magnetic_atom": -0.1}, {"order": "spins opposed in none of the Cu–Cu pairs at 5.11 Å, all at 6.53 Å, all at 6.56 Å and none at 7.22 Å", "energy_meV_per_magnetic_atom": -0.1}, {"order": "parallel spins", "energy_meV_per_magnetic_atom": 0}, {"order": "spins opposed in all of the Cu–Cu pairs at 5.11 Å, all at 6.53 Å, none at 6.56 Å and none at 7.22 Å", "energy_meV_per_magnetic_atom": 0.1}]}, "ground_state": {"method": "r²SCAN+rVV10", "program": "dft", "energy_above_hull_meV_per_atom": 196}, "notes_on_the_results": {"notes": ["By their coarse meshes of k-points, the list's energies can be several meV off.", "The lowest orders that were compared lie within 1 meV per magnetic atom of each other, so in this method the crystal would order only below about 10 K, if at all, unless other pairs of spins couple more strongly.", "Its volume ends 5% smaller than in the measured structure from which it began. The calculation leaves out thermal and zero-point expansion.", "The magnetic order is undecided, since the lowest states are too close to rank with confidence. One of them has opposed spins and no net moment, and the values are for another.", "This is the lowest state found from 17 collinear starts. The list's distances and energies, per Cu, are from rougher runs with fewer k-points, on the structure relaxed from parallel spins. The differences below zero are too small for those runs to tell, and the lowest had no final run. The gap depends on the order: in r²SCAN+rVV10 and on the same k-points, another state, with opposed spins and no net moment, has a gap that is 0.07 eV wider. The list leaves out further states, from 0.0 up."]}}